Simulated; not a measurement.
{"formula": "Ni3(BO3)2", "space_group": "Pnnm", "property": "quasiparticle band gap", "method": {"name": "G₀W₀ from r²SCAN, without phonons or spin–orbit coupling, but for the values that name the coupling", "program": "VASP 6.6.1", "known_error": "In our tests on 16 magnetic insulators of 3d metals, G₀W₀ from r²SCAN missed the measured gap, mostly an optical one, by 0.35 eV on average and by 1.1 at worst, and was usually too narrow."}, "notes": ["The d orbitals of Ni are filled as in the ground state, but neither r²SCAN nor G₀W₀ has a U.", "Whether the gap is direct is judged in the zone of the magnetic cell, which is twice as large as the crystal's primitive cell and folds its bands.", "In our tests from r²SCAN on three crystals with straight Ni–O–Ni or Ni–F–Ni links, finding the basis's effect with parallel spins left the gap 0.2 to 0.35 eV too narrow.", "Excitations within a partly filled d shell can absorb light far below this gap.", "VASP gives the quasiparticle levels, in the ground state's magnetic order, and our own scripts extrapolate them in k-points and basis and interpolate them between k-points.", "The remaining notes are on the crystal's structure and ground state.", "r²SCAN+U can choose the wrong magnetic order, or give one to a crystal that really has none."], "structure": {"cell": {"a": 4.467, "b": 5.408, "c": 8.311}, "sites": [["Ni", "2a", 0, 0, 0], ["Ni", "4f", 0, 0.5, 0.1837], ["B", "4g", 0.4577, 0.254, 0], ["O", "4g", 0.2469, 0.6762, 0], ["O", "8h", 0.2007, 0.7019, 0.3598]], "relaxed_in": "r²SCAN+U (U = 2.4 eV on Ni)", "starting_structure": "a measured one from the Crystallography Open Database"}, "values": {"band_gap_eV": 4.78, "gap_type": "indirect, but nearly direct", "least_direct_gap_eV": 4.89, "numerical_error_eV": 0.39, "band_gap_with_spin_orbit_eV": 4.78, "band_gap_in_r²SCAN_eV": 2.53, "quasiparticle_weight_at_valence_top": 0.72, "quasiparticle_weight_at_conduction_bottom": 0.67}, "ground_state": {"method": "r²SCAN+U", "program": "our DFT code", "energy_above_hull_meV_per_atom": 0, "band_gap_eV": 3.68, "magnetic_order": "antiferromagnetic"}, "notes_on_the_results": {"notes": ["By their charge within the atoms' spheres, the states at the top are 51% Ni d and 40% O p, and those at the bottom 81% Ni d. In these runs r²SCAN's own gap is 2.53 eV. The electrons' permittivity ε∞, in the RPA on r²SCAN's orbitals, is 4.0 on the finest mesh. The quasiparticles' weights Z are 0.72 at the top and 0.67 at the bottom.", "Convergence: meshes of 2 and 8 k-points, with the screening and the empty bands cut off at 100 eV, put the two edge states 5.16 eV apart. Extrapolating the mesh changes that by 0.00 eV, and extrapolating the basis by −0.38 eV. These steps are numerical, and only their sum is G₀W₀'s gap. The basis's effect was found on a coarse mesh, in the chemical cell with parallel spins, with cutoffs of up to 390 eV, and carried to these states by a fit on their orbitals. The gap's numerical error is about ±0.39 eV, mostly from the basis.", "With spin–orbit coupling and the spins along c, the gap is 4.78 eV. The shifts are those of like states in self-consistent r²SCAN+U, at the edges' k-points and others near them in energy. That run has a U of 4 eV, starts from the collinear filling of the d orbitals, and tries no other."]}, "run_times": {"this_property": ["VASP, G₀W₀@r²SCAN quasiparticle energies with ground states in r²SCAN+U and r²SCAN, 2 runs (2 k-points, 100 eV screening cutoff, spin-polarised): 4.4 min (22 atoms, 544 bands) and 26 min (44 atoms, 1,104 bands) on 16 vCPUs.", "VASP, G₀W₀@r²SCAN quasiparticle energies with ground states in r²SCAN+U and r²SCAN, 3 runs (spin-polarised): from 22 min (22 atoms, 2 k-points, 2,016 bands, 260 eV screening cutoff) to 2.2 h (44 atoms, 2×2×2 k-mesh, 1,088 bands, 100 eV screening cutoff) on 32 vCPUs, summing to 3.9 h.", "VASP, r²SCAN+U band energies with and without spin–orbit coupling, including ground states in r²SCAN+U and r²SCAN (44 atoms, 2 k-points, spin-polarised): 86 min on 16 vCPUs (AMD EPYC).", "Together these used 155 vCPU-hours."]}}